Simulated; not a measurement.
{"formula": "CuGaSe2", "space_group": "I-42d", "property": "the elastic constants, and the bulk, shear and Young's moduli, in a hybrid", "method": {"name": "small strains in a hybrid, starting from the crystal as relaxed in HSEsol", "program": "dft", "run_in": "HSEsol", "as_run": ["The DFT code strained the relaxed crystal in HSEsol. Its stresses are corrected for a coarse k-mesh by runs of r²SCAN."], "in_general": "The crystal is strained slightly along each independent direction, in the hybrid that relaxed it and its own magnetic order. Each cell's atoms are relaxed on a coarse k-mesh, and r²SCAN's change of stress on a fine one corrects for that, except in a magnetic or correlated insulator, or where a strain nearly closes r²SCAN's gap. The moduli are Hill's means at 0 K. The DFT code relaxes the crystal and each strained cell's atoms, and gives the stresses. Our own scripts combine them and fit the constants."}, "notes": ["The DFT code strained the relaxed crystal in HSEsol. Its stresses are corrected for a coarse k-mesh by runs of r²SCAN."], "values": {"bulk_modulus_in_GPa": 73, "shear_modulus_in_GPa": 33, "Young's_modulus_in_GPa": 86}, "structure": {"cell": {"a": 5.576, "c": 10.998}, "sites": [["Cu", "4a", 0, 0, 0], ["Ga", "4b", 0, 0, 0.5], ["Se", "8d", 0.2491, 0.25, 0.125]], "relaxed_in": "HSEsol", "starting_structure": "a measured one from the Crystallography Open Database"}, "notes_on_the_results": {"notes": ["Elastic constants in GPa (atoms relaxed under strains of about 1%, x along a and y in the plane of a and b): C₁₁ = 100, C₁₂ = 58.5, C₁₃ = 60.1, C₃₃ = 102, C₄₄ = 44.9, C₆₆ = 44.7.", "A polycrystal, by Hill's mean: bulk modulus 73.3 GPa, shear modulus 32.9 GPa, Young's modulus 85.8 GPa, Poisson's ratio 0.31.", "Held at the hybrid's lattice and not its own, and with its atoms relaxed, r²SCAN gives a bulk modulus of 76.8 GPa and a shear modulus of 32.4 GPa."]}, "run_times": {"this_calculation": ["r²SCAN relaxation in a fixed cell for the elastic constants (8 atoms, 288 k-points, 3 steps): 43 s on 4 vCPUs (AMD EPYC).", "r²SCAN relaxation in a fixed cell for the elastic constants, 4 runs (8 atoms, 288 k-points): from 38 s (6 steps) to 61 s (5 steps) on 16 vCPUs, summing to 3.1 min.", "HSEsol relaxation in a fixed cell for the elastic constants, 4 runs (8 atoms, 75 k-points): from 1.8 min (2 steps) to 3.5 min (4 steps) on 16 vCPUs, summing to 11 min.", "r²SCAN single point for the elastic constants, 8 runs (8 atoms): from 7 s (75 k-points) to 25 s (288 k-points) on 4 vCPUs (AMD EPYC), summing to 1.9 min.", "Together these used 3.9 vCPU-hours."]}}